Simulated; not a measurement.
{"formula": "Sr2Cu2S3", "space_group": "C2/m", "property": "phonon spectrum", "method": {"name": "harmonic phonons by finite displacements in r²SCAN", "program": "The DFT code for the forces and phonopy 4.13 for the interpolation, with our own scripts for the force constants and sums", "known_error": "In our tests of r²SCAN on insulators without moments, the highest optical frequency at Γ, without any longitudinal shift, was typically 1.3% from the measured one (91 crystals) and the entropy at 298 K 1.2% (62), with nine in ten within about 6 and 4%, but one soft polar mode was 30% too low."}, "notes": ["The force constants are from frozen waves at 6 distinct wavevectors, on a superlattice that is at least 8 Å across.", "The LO–TO splitting is from Born charges and ε∞ found by perturbation theory with r²SCAN.", "The optical frequencies at Γ are without the shift of the longitudinal modes.", "On a superlattice under 10 Å across the displacements may be off by 5% or more, since it has few of the long waves on which they rest.", "The sums over the modes are given whether or not the crystal survives to each temperature, and leave out anharmonicity and thermal expansion.", "An instability between the calculated wavevectors could be missed, as could a weak one to a uniform strain.", "The Debye temperature is that of a Debye spectrum with the same mean frequency, and can lie far from the usual one, which rests on the sound waves.", "The dispersion's lines are in the reciprocal axes of the conventional cell, and run from Γ up to the wave that doubles the primitive cell. A point with * is interpolated, which is least sure for the lowest branches, and can make a real mode imaginary. At ζ = 0 the longitudinal modes have their shift for that direction. On a superlattice under 10 Å across, a low mode with * can be off by half or more, as one was in our test of HfVGe.", "Wavevectors q are in the reciprocal axes of the conventional cell.", "The remaining notes are on the crystal's structure and ground state.", "r²SCAN puts Cu's and Ag's filled d levels too high, so such a compound's gap is typically 0.6 to 1.1 eV too narrow, and can close."], "structure": {"cell": {"a": 13.394, "b": 4.05, "c": 6.019, "beta": 105.86}, "sites": [["Sr", "4i", 0.3439, 0, 0.7997], ["Cu", "4i", 0.0948, 0, 0.7292], ["S", "2a", 0, 0, 0], ["S", "4i", 0.3328, 0, 0.3038]], "relaxed_in": "r²SCAN", "starting_structure": "a calculated one from the Alexandria database"}, "values": {"has_imaginary_modes": false, "highest_frequency_cm-1": 322, "optical_frequencies_at_gamma_cm-1": [59, 79, 90, 97, 106, 112, 117, 118, 162, 184, 204, 215, 223, 229, 249, 287, 292, 309], "highest_longitudinal_frequency_at_gamma_cm-1": 318, "frequencies_at_zone_boundary_cm-1": {"q = (1, 0, 1/2)": [29, 63, 65, 67, 77, 79, 97, 104, 117, 131, 142, 179, 184, 186, 223, 223, 237, 263, 289, 290, 318], "q = (0, 0, 1/2)": [32, 33, 70, 74, 83, 93, 106, 109, 111, 125, 130, 157, 184, 207, 223, 230, 250, 254, 289, 290, 312], "q = (1, 0, 0)": [51, 55, 60, 63, 67, 71, 80, 110, 114, 115, 128, 147, 187, 217, 217, 223, 256, 257, 285, 293, 316], "q = (1/2, 1/2, 1/2)": [69, 75, 94, 98, 104, 104, 110, 114, 121, 133, 140, 168, 187, 194, 212, 234, 257, 267, 285, 315, 322], "q = (1/2, 1/2, 0)": [69, 72, 73, 84, 92, 97, 109, 119, 123, 126, 138, 162, 184, 190, 214, 237, 254, 268, 286, 317, 320]}, "dispersion_cm-1": {"(ζ, 0, 0)": {"ζ = 0": [0, 0, 0, 59, 79, 90, 97, 106, 112, 117, 123, 162, 204, 205, 215, 223, 249, 270, 287, 292, 316], "ζ = 1/4*": [13, 20, 25, 60, 77, 90, 95, 105, 109, 113, 131, 159, 199, 209, 216, 223, 249, 269, 286, 292, 316], "ζ = 1/2*": [25, 38, 46, 65, 73, 86, 88, 101, 109, 113, 138, 151, 193, 213, 217, 223, 250, 266, 286, 292, 316], "ζ = 3/4*": [38, 53, 58, 67, 69, 73, 84, 107, 110, 114, 137, 146, 189, 216, 217, 223, 253, 261, 285, 293, 316], "ζ = 1": [51, 55, 60, 63, 67, 71, 80, 110, 114, 115, 128, 147, 187, 217, 217, 223, 256, 257, 285, 293, 316]}, "(0, ζ, 0)": {"ζ = 0": [0, 0, 0, 59, 79, 95, 97, 106, 112, 117, 118, 162, 184, 204, 215, 229, 242, 249, 292, 309, 318], "ζ = 1/4*": [47, 60, 61, 84, 97, 104, 106, 109, 113, 121, 131, 145, 184, 196, 218, 232, 235, 263, 294, 310, 320], "ζ = 1/2*": [69, 71, 73, 83, 92, 99, 107, 120, 122, 127, 138, 162, 183, 190, 214, 237, 254, 268, 286, 318, 319], "ζ = 3/4*": [60, 63, 64, 67, 87, 92, 106, 108, 119, 139, 140, 146, 185, 201, 214, 231, 244, 257, 295, 305, 315], "ζ = 1": [51, 55, 60, 63, 67, 71, 80, 110, 114, 115, 128, 147, 187, 217, 217, 223, 256, 257, 285, 293, 316]}, "(0, 0, ζ)": {"ζ = 0": [0, 0, 0, 59, 79, 90, 98, 106, 112, 117, 119, 162, 188, 204, 223, 229, 249, 274, 287, 292, 309], "ζ = 1/8*": [12, 13, 32, 63, 79, 90, 98, 107, 112, 116, 122, 161, 188, 204, 223, 230, 248, 272, 287, 292, 310], "ζ = 1/4*": [23, 23, 55, 72, 77, 91, 102, 108, 111, 114, 128, 159, 188, 204, 223, 232, 245, 267, 287, 291, 311], "ζ = 3/8*": [30, 30, 66, 75, 81, 92, 106, 110, 112, 115, 132, 158, 186, 206, 223, 232, 245, 260, 288, 291, 312], "ζ = 1/2": [32, 33, 70, 74, 83, 93, 106, 109, 111, 125, 130, 157, 184, 207, 223, 230, 250, 254, 289, 290, 312]}}, "density_of_states": {"bin_width_cm-1": 20, "percent_of_modes": [0, 1, 3, 12, 11, 15, 7, 6, 1, 9, 4, 8, 5, 3, 6, 7, 1]}, "mean_frequency_cm-1": 165, "mean_frequency_by_element_cm-1": {"Sr": 120, "Cu": 115, "S": 228}, "debye_temperature_of_the_mean_frequency_K": 316, "widest_gap_cm-1": 11, "branch_groups": [{"branches": 18, "range_cm-1": [0, 274], "kinetic_energy_percent": {"S": 35, "Sr": 33, "Cu": 32}}, {"branches": 3, "range_cm-1": [285, 322], "kinetic_energy_percent": {"S": 88, "Cu": 10}}], "zero_point_energy_meV_per_atom": 30.7, "vibrational_free_energy_meV_per_atom": {"50 K": 30, "100 K": 26, "200 K": 5, "298 K": -26, "600 K": -164, "1000 K": -407}, "vibrational_entropy_J_per_K_mol_atoms": {"50 K": 4.2, "100 K": 12.6, "200 K": 25.9, "298 K": 34.9, "600 K": 51.8, "1000 K": 64.4}, "isochoric_heat_capacity_J_per_K_mol_atoms": {"50 K": 8.1, "100 K": 16.0, "200 K": 21.8, "298 K": 23.4, "600 K": 24.5, "1000 K": 24.8}, "isochoric_specific_heat_at_298_K_J_per_g_K": 0.411, "mean_on_site_force_constant_N_per_m": {"Sr": 86, "Cu": 63, "S": 108}, "rms_displacement_along_one_axis_at_298_K_Å": {"Sr": 0.1, "Cu": 0.126, "S": 0.101}, "rms_displacement_along_one_axis_at_0_K_Å": {"Sr": 0.043, "Cu": 0.053, "S": 0.053}, "rms_displacement_by_axis_at_298_K_Å": {"Sr": {"a": 0.107, "b": 0.092, "c": 0.101}, "Cu": {"a": 0.13, "b": 0.107, "c": 0.132}, "S": {"a": 0.102, "b": 0.093, "c": 0.104}}}, "ground_state": {"method": "r²SCAN", "program": "dft", "energy_above_hull_meV_per_atom": 64, "magnetic_order": "none"}, "notes_on_the_results": {"notes": ["The zone's boundary is listed only where a wave doubles the cell. The softest mode there has 37% of its kinetic energy on Sr, 33% on S and 30% on Cu. S moves furthest."]}, "run_times": {"this_property": ["r²SCAN single point, 17 runs (7 atoms, 168 k-points): 17 to 31 s each on 4 vCPUs (AMD EPYC), summing to 6.3 min.", "r²SCAN single point, 48 runs (14 atoms, 84 k-points): 8 to 19 s each on 16 vCPUs (AMD EPYC), summing to 11 min.", "r²SCAN DFPT permittivity and Born charges with their ground state (7 atoms, 120 k-points, further k-points of its own for the field's response): 27 s on 16 vCPUs (AMD EPYC).", "phonopy, phonon spectrum and thermal properties from given force constants (7 atoms): 3 s on 4 vCPUs (AMD EPYC).", "phonopy, phonon density of states from given force constants (7 atoms): 2 s on 4 vCPUs (AMD EPYC).", "phonopy, phonon dispersion from given force constants (7 atoms): 2 s on 4 vCPUs (AMD EPYC).", "Together these used 3.4 vCPU-hours."]}}